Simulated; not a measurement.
{"formula": "MgAl2SiN4", "space_group": "I-42m", "property": "point defect", "of": {"defect": "Si on Al's site"}, "method": {"name": "r²SCAN supercell at one k-point, searched from several starting structures in PBEsol, corrected for its size, and set against HSE06's band edges", "program": "VASP 6.6.1, with our DFT code for the band edges and the permittivity, and pydefect 0.10.1 for the correction"}, "notes": ["Charges from +1 to −1 were calculated, in a supercell of 80 atoms whose images lie 9.5 Å apart. There, at one mean-value k-point, away from Γ, VASP relaxed ten defect structures with PBEsol, and then, with r²SCAN, the best at each charge that the defect held. A relaxation stops, often at its first step in the second functional, once it is predicted to gain under 4 meV more in the first or 8 meV in the second, and that gain is counted. One that runs out of steps may have up to 50 meV left. The size correction (after Kumagai and Oba) uses a static permittivity of 7.8 to 8.6 by axis.", "Aligned by the mean electrostatic potential, HSE06's valence-band top lies 0.69 eV below r²SCAN's, and its conduction-band bottom 0.01 eV below r²SCAN's, whose gap is 3.80 eV with the supercell's settings. Unless it is said below, a deep level stays put while those edges move, so its depth changes by that edge's shift.", "The remaining notes are on the crystal's structure and ground state.", "The gap in r²SCAN is typically 20 to 30% too narrow, by our tests."], "caution": "Some of these results are doubtful; see the notes after them.", "values": {"host_band_gap_eV": 4.48, "stable_charges": [1, 0], "transition_levels": [{"charges": "+1/0", "above_valence_band_eV": 4.4, "below_conduction_band_eV": 0.08, "kind": "shallow donor"}], "formation_energy_with_fermi_level_at_valence_band_top_eV": {"+1": -2.98, "0": 1.43}, "formation_energy_with_fermi_level_in_mid_gap_eV": -0.73, "growth_for_these_energies": {"favours_the_defect": "most", "chemical_potentials_from_elements_at_0_K_eV": {"Si": 0.0, "Al": -1.02}, "in_equilibrium_with": ["the phases into which the crystal would decompose, in its place", "elemental Si", "solid AlN from the Materials Project", "solid Si₃N₄ from the Materials Project"]}, "opposite_growth": {"chemical_potentials_from_elements_at_0_K_eV": {"Si": -2.57, "Al": -2.23}, "in_equilibrium_with": ["the phases into which the crystal would decompose, in its place", "N₂ gas at 1000 K and 1 bar", "solid AlN from the Materials Project", "solid MgSiN₂ from the Materials Project", "solid Mg₃N₂ from the Materials Project"], "adds_to_formation_energy_eV": 1.35}}, "structure": {"cell": {"a": 4.466, "c": 8.417}, "sites": [["Mg", "2a", 0, 0, 0], ["Al", "4d", 0, 0.5, 0.25], ["Si", "2b", 0, 0, 0.5], ["N", "8i", 0.2211, 0.2211, 0.3737]], "relaxed_in": "r²SCAN", "starting_structure": "a calculated one from the Alexandria database"}, "ground_state": {"method": "r²SCAN", "program": "our DFT code", "energy_above_hull_meV_per_atom": 43, "magnetic_order": "none"}, "notes_on_the_results": {"notes": ["The level (+1/0) is shallow: no deeper state of its electron was found by a search that began in PBEsol, and a hydrogen-like model with a calculated band mass of 0.4 free-electron masses binds it by roughly 0.083 eV.", "At a charge of +1, it has 4 N at 1.78 Å, where Al had 4 N at 1.90 Å.", "These energies put the crystal 43 meV per atom above its competing phases of other formulas, so it is taken as level with them, which narrows the chemical potentials' range or fixes them.", "At a charge of −1 the extra electrons spread widely from each of the search's usual starting structures that settled in PBEsol, whose conduction band lies too low. So three distorted starting structures were relaxed again at a k-point where that band lies 0.84 eV higher. The lowest structure that kept those electrons localised was relaxed in r²SCAN at the usual k-point, and kept them there too.", "With the Fermi level at the valence-band top, the formation energy is 7.34 eV at a charge of −1. By these runs that charge is never stable, and in a larger cell the defect may not keep it.", "N₂ is taken as no richer than at 1000 K and 1 bar, and all else is at 0 K. With the Fermi level less than 2.98 eV above the valence-band top its energy is below zero, so it would form until it had pushed the Fermi level back.", "Only the nearest neighbours are listed, so longer bonds may be left out. HSE06 often makes so wide a gap too narrow, by a few tenths of an eV or, in the widest, by over 2 eV, so levels may lie further from one edge or both than is given, and one just inside the true gap may be missed. The edges' error also passes into the formation energies of charged states, and of those with a shallow or localised carrier."], "on_the_method": {"known_error": "This sort of defect wasn't checked systematically, but donors' levels deeper than 0.1 eV were 0.4 eV from measured ones on average, and anion vacancies' 0.6 eV; formation energies were 0.5 eV off for Schottky and Frenkel pairs, nearly all in halides, and a like calculation of neutral oxygen vacancies was 0.8 eV off."}}, "run_times": {"this_property": ["Our DFT code, r²SCAN single point (8 atoms, 5×5×5 k-mesh): 6 s on 4 vCPUs (AMD EPYC).", "Our DFT code, HSE06 single point with band energies (8 atoms, 75 k-points, bands at 4 k-points): 20 s on 16 vCPUs (AMD EPYC).", "Our DFT code, r²SCAN single point with band energies (8 atoms, 245 k-points, bands at 4 k-points): 7 s on 4 vCPUs (AMD EPYC).", "Our DFT code, r²SCAN DFPT Γ-point phonons, permittivity and Born charges with their ground state (8 atoms, 5×5×5 k-mesh, further k-points of its own for the field's response): 16 s on 4 vCPUs (Intel Xeon 6975P-C).", "pydefect, finite-size charge corrections, 10 runs: 2 s each on 4 vCPUs (AMD EPYC), summing to 20 s.", "Its runs, timed or not, include those on the perfect crystal, and any on an element, but not those behind its hull of competing phases."]}}